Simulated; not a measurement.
{"series": "Knocking atoms off bare α-quartz SiO₂(0001), closed by siloxane bridges, along the normal", "what_changes": "the kicked atoms", "about": "These values are gathered from the members' own records, and the series may have further members that aren't given here. A pair of members is compared in the methods that have both. The methods disagree on it if two put it in opposite orders, each by more than any stated margin, and it's otherwise too close to tell if one is within that margin. Signs are counted likewise. A percentage is null where the mean size is within the margin. Agreement between methods doesn't show that they're right.", "quantities": [{"quantity": "the least kick that takes it off, in eV", "methods_and_checks": ["Molecular dynamics in r²SCAN in VASP, on few k-points, with each threshold found to within 3%. Where surfaces are compared, each has one site, chosen for its few bonds to the host, and beside a foreign atom if any is. It needn't be the easiest site. A group's atoms all get the same velocity, and the threshold for a recoil of just one of them could be quite different. A sample was searched again in other functionals. Three thresholds in r²SCAN were checked against electron-beam damage. A threshold's largest part is the energy to free an atom, which was checked by 24 elements' cohesive energies, without zero-point or spin–orbit terms. In r²SCAN those are a mean of 0.36 eV (6%) off, and the differences between elements 0.51 eV (25%), of which 94% have the right sign. The three thresholds meet the marks that were set beforehand, and those differences miss theirs, of 20%. Neither check has a surface of this sort, so it's unchecked."], "members": [{"member": "O from atom 77, with 2 bonds to Si", "r²SCAN": 10.2}, {"member": "Si from atom 63, with 4 bonds to O", "r²SCAN": 25.6}]}, {"quantity": "the frozen removal energy, in eV", "methods_and_checks": ["In VASP, on few k-points. The energy to take the kicked atoms far away with every atom frozen, theirs and the slab's, as single points on the r²SCAN structure. The slab and the free atoms are each neutral, and each the lowest that a few starting spins led to. The other methods start from r²SCAN's electronic states, and only rVV10 has long-range dispersion. Nothing relaxes, so it's more than a desorption energy. It can't be measured."], "members": [{"member": "O from atom 77, with 2 bonds to Si", "r²SCAN": 9.03, "r²SCAN+rVV10": 9.1, "PBEsol": 9.23, "RPBE": 8.29, "HSE06": 8.78}, {"member": "Si from atom 63, with 4 bonds to O", "r²SCAN": 20.8, "r²SCAN+rVV10": 20.95, "PBEsol": 21.22, "RPBE": 19.32, "HSE06": 20.78}], "agreement": {"margin": 0.1, "all methods": {"on_each_member's_sign": {"agree": 2, "disagree": 0}, "on_each_pair's_order": {"agree": 1, "disagree": 0}}, "r²SCAN+rVV10 against r²SCAN": {"on_each_member's_sign": {"agree": 2, "disagree": 0}, "on_each_pair's_order": {"agree": 1, "disagree": 0}, "mean_difference": 0.11, "mean_absolute_difference_as_percent_of_the_mean_size": 0.7, "mean_absolute_difference_in_changes_between_members_as_percent_of_their_mean_size": 0.7}, "PBEsol against r²SCAN": {"on_each_member's_sign": {"agree": 2, "disagree": 0}, "on_each_pair's_order": {"agree": 1, "disagree": 0}, "mean_difference": 0.31, "mean_absolute_difference_as_percent_of_the_mean_size": 2.1, "mean_absolute_difference_in_changes_between_members_as_percent_of_their_mean_size": 1.9}, "RPBE against r²SCAN": {"on_each_member's_sign": {"agree": 2, "disagree": 0}, "on_each_pair's_order": {"agree": 1, "disagree": 0}, "mean_difference": -1.11, "mean_absolute_difference_as_percent_of_the_mean_size": 7.4, "mean_absolute_difference_in_changes_between_members_as_percent_of_their_mean_size": 6.3}, "HSE06 against r²SCAN": {"on_each_member's_sign": {"agree": 2, "disagree": 0}, "on_each_pair's_order": {"agree": 1, "disagree": 0}, "mean_difference": -0.135, "mean_absolute_difference_as_percent_of_the_mean_size": 0.9, "mean_absolute_difference_in_changes_between_members_as_percent_of_their_mean_size": 2.0}}}]}